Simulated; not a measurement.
{"formula": "Li7NpS6", "space_group": "R3", "property": "relaxed structure and formation energy", "method": {"name": "r²SCAN", "program": "dft", "known_error": "On compounds of Pa to Cm in our tests, with or without rVV10, it missed over 50 measured formation enthalpies by 0.07 to 0.08 eV per atom and 147 volumes by 2.2% on average."}, "notes": ["A learned potential took the relaxation's first steps, and DFT finished it. No distortion of lower symmetry was looked for, except any that an order of spins or orbitals brings, so the crystal may be unstable against one.", "The values with spin–orbit coupling rest on a further run, with no atom moved and the spins started along c. All the others leave it out. With Pa to Cm we haven't tested the coupling's effect on the formation energy against measurement, and it can differ much between functionals and between programs.", "The hull is built from a list of measured and predicted phases of these elements, in the same method. Most of those were relaxed by a learned potential and then loosely by DFT, which in a few left the potential's cell as it was.", "In our tests the cohesive energies of Th to Cm missed by up to 1 eV per atom.", "A label such as Li1 counts that element's sites, in the structure's order.", "The formation energy is relative to bcc Li, α-Np and orthorhombic S₈.", "Our list of phases has no other structure of this formula, so none was compared.", "A partly filled 5f shell has several states in r²SCAN, and a calculation can end in one that is up to 0.1 eV per atom above the lowest, with another gap and another ranking of the magnetic orders.", "The moments on neptunium are the spins alone, without the orbital moment, which opposes the spin and is usually as large or larger. The real moments on neptunium, and their order, may be quite different, or they may vanish.", "Neptunium has no stable isotope, so this crystal is radioactive.", "With spin–orbit coupling a gap in r²SCAN is usually too narrow, so it needn't be nearer the real one than the gap without.", "r²SCAN can choose the wrong magnetic order, or give one to a crystal that really has none."], "caution": "Some of these results are doubtful; see the notes after them.", "values": {"formation_energy_eV_per_atom": -1.488, "energy_above_hull_meV_per_atom": 58, "cohesive_energy_eV_per_atom": 3.85, "band_gap_eV": 0.88, "gap_is_direct": false, "least_direct_gap_eV": 0.9, "density_g_per_cm3": 3.06, "volume_Å3_per_atom": 18.53, "magnetic_order": "ferromagnetic", "kind_of_order_is_decided_in_this_method": false, "net_moment_μB_per_formula_unit": 2.0, "formation_energy_with_spin_orbit_eV_per_atom": -1.493, "band_gap_with_spin_orbit_eV": 0.6, "dimensions_of_bonding": 3, "is_polar": true, "nearest_neighbours_Å": {"Li–S": 2.39, "Np–S": 2.61}, "neighbours": {"Li1": "6 S (3 at 2.66 and 3 at 2.89 Å) [LiS₆ octahedron, angles 81 to 95°]", "Li2": "4 S at 2.42 to 2.49 Å [LiS₄, with angles of 100 to 131°]", "Li3": "4 S at 2.39 to 2.49 Å [LiS₄ tetrahedron, angles 97 to 124°]", "Np": "6 S (3 at 2.61 and 3 at 2.64 Å) [NpS₆ octahedron, angles 87 to 95°]", "S1": "5 Li (4 at 2.39 to 2.49 and 1 at 2.89 Å) and 1 Np at 2.61 Å", "S2": "5 Li at 2.42 to 2.66 Å and 1 Np at 2.64 Å"}, "shortest_distances_of_other_pairs_Å": {"Li–Li": 2.88, "Li–Np": 3.33}, "lowest_mixture_of_other_formulas": [{"formula": "Li2S", "space_group": "Fm-3m", "share_of_atoms": 0.643, "formation_energy_eV_per_atom": -1.511, "structure_is_from": "the Materials Project"}, {"formula": "Li2NpS3", "space_group": "Cmmm", "share_of_atoms": 0.214, "formation_energy_eV_per_atom": -1.715, "structure_is_from": "our own calculations"}, {"formula": "NpS3", "space_group": "P2_1/m", "share_of_atoms": 0.143, "formation_energy_eV_per_atom": -1.451, "structure_is_by_analogy": true}], "energy_above_that_mixture_meV_per_atom": 58}, "structure": {"cell": {"a": 6.924, "c": 18.741}, "sites": [["Li", "3a", 0, 0, 0], ["Li", "9b", 0.0049, 0.7096, 0.5545], ["Li", "9b", 0.0091, 0.3691, 0.458], ["Np", "3a", 0, 0, 0.3396], ["S", "9b", 0.034, 0.6766, 0.0886], ["S", "9b", 0.0401, 0.3428, 0.9243]], "relaxed_in": "r²SCAN", "before_relaxation": {"source": "a calculated one from the Alexandria database", "space_group": "R3", "cell": {"a": 6.972, "c": 18.636}, "sites": [["Li", "3a", 0, 0, 0], ["Li", "9b", 0.0055, 0.7097, 0.556], ["Li", "9b", 0.0084, 0.3686, 0.4577], ["Np", "3a", 0, 0, 0.3402], ["S", "9b", 0.0334, 0.6759, 0.0884], ["S", "9b", 0.0397, 0.3431, 0.9253]]}}, "notes_on_the_results": {"notes": ["Through its 6 S, Li1 shares edges with 6 Li and 3 Np, and corners with 12 Li (Li–S–Li 120 to 157°). Through their 4 S, Li2 and Li3 each share edges with 4 Li and 1 Np, and corners with 8 Li (Li–S–Li 92 to 157°) and 2 Np. Through its 6 S, Np shares edges with 9 Li, and corners with 12 Li.", "The magnetic order is undecided, since the lowest states are too close to rank with confidence.", "The gap depends on the order: in r²SCAN and on the same k-points, another state, with opposed spins and no net moment, has a gap that is 0.06 eV wider.", "The band gap is indirect, from a point near k = (0.33, 0.31, 0.11) to the zone-boundary point k = (0.5, 0, 0.5). Both edges of the gap belong to the majority spin. The least direct gap within one spin lies at a point near k = (0.37, 0.23, 0.4). r²SCAN puts the filled 5f levels of neptunium too high and the empty ones too low, so the real gap may be much wider than r²SCAN's. Here k is in the reciprocal axes of the conventional cell.", "A run with spin–orbit coupling can settle in several states, so it was started both afresh and from the saved density of a run without the coupling. The start from the density gives the values with the coupling, since it ended 165 meV per Np atom below the fresh start, which had no gap, or one under 0.05 eV. These starts can't rule out a still lower state. Each run that read the density was on the DFT code, and its time includes a repeat of the run that saved it."]}, "run_times": {"relaxation_and_ground_state": ["The learned potential PET-OMat, first guess at the structure, which DFT may not use (14 atoms): 11 s on 4 vCPUs (AMD EPYC).", "r²SCAN single point, 3 runs (14 atoms): from 11 s (4×4×4 k-mesh, light settings) to 43 s (50 k-points, spin-polarised) on 4 vCPUs (Intel Xeon), summing to 85 s.", "r²SCAN single point, 6 runs (spin-polarised): from 12 s (28 atoms, 32 k-points, light settings) to 1.8 min (28 atoms, 100 k-points) on 16 vCPUs (Intel Xeon), summing to 4.5 min.", "r²SCAN relaxation (14 atoms, 98 k-points, spin-polarised, 6 steps): 97 s on 16 vCPUs (Intel Xeon).", "r²SCAN single point with band energies, 3 runs (14 atoms, spin-polarised): from 29 s (4×4×4 k-mesh, bands at 18 k-points) to 51 s (200 k-points, bands at 92 k-points) on 16 vCPUs (Intel Xeon), summing to 2.0 min.", "r²SCAN+SOC single point with band energies (14 atoms, 4×4×4 k-mesh, bands at 18 k-points): 3.3 min on 16 vCPUs (Intel Xeon).", "r²SCAN+SOC single point with band energies, 2 runs (14 atoms, 4×4×4 k-mesh): 2.9 min (bands at 18 k-points) and 17 min (with a search for the band edges over many further k-points) on 4 vCPUs (Intel Xeon).", "Together these used 4.5 vCPU-hours."]}}